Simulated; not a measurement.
{"formula": "SrFeC", "space_group": "P4/nmm", "property": "magnetic moments under pressure", "method": {"name": "r²SCAN+rVV10, from cells of slightly less and more volume with the shape and atoms relaxed, at 0 K", "program": "dft", "known_error": "In our tests of r²SCAN on three strongly magnetic metals, the net moment's fall with pressure was within 12% of the measured one in two of them, but three times too small in YFe₂, and in 29 crystals whose d ln m/d ln V was 1 or more, another meta-GGA found no magnetic order in half, and typically differed by a factor of two in the rest."}, "notes": ["Its molecules, chains or layers are only weakly bound to one another, so the modulus, and any slope per GPa, is rough.", "The remaining notes are on the crystal's structure and ground state.", "r²SCAN puts the magnetic metals Cr, Fe and Co too low in energy beside many of their compounds, so one that has been made can seem unstable, most of all where that element is among its competing phases.", "r²SCAN+rVV10 can give a metal moments that are too large, or that the real one lacks, and can choose the wrong order."], "caution": "Some of these results are doubtful; see the notes after them.", "values": {"log_moment_slope_with_log_volume": 2.13, "hydrostatic_bulk_modulus_GPa": 57.9}, "structure": {"origin_choice": 2, "cell": {"a": 3.528, "c": 8.724}, "sites": [["Sr", "2c", 0.25, 0.25, 0.29], ["Fe", "2a", 0.75, 0.25, 0], ["C", "2c", 0.25, 0.25, 0.9048]], "relaxed_in": "r²SCAN+rVV10", "starting_structure": "a calculated one from the Open Quantum Materials Database"}, "ground_state": {"method": "r²SCAN+rVV10", "program": "dft", "energy_above_hull_meV_per_atom": 168, "magnetic_order": "antiferromagnetic"}, "notes_on_the_results": {"notes": ["With 2% less and more volume (steps of 0.02 in ln V), and the shape and atoms relaxed, in the same magnetic order, the pressure changes by +1.21 and −1.11 GPa, which is a bulk modulus of 57.9 GPa. Each 1% of volume changes a by 0.24% and c by 0.53%.", "The integral of the spin density's size, which is 0.64 μB per atom, changes by −4.39% when squeezed and by +4.14% when stretched, so d ln m/d ln V is 2.13.", "Its elastic constants didn't settle whether the structure is mechanically stable, and these results are for it with its symmetry kept."]}, "run_times": {"this_property": ["r²SCAN+rVV10 relaxation in a fixed cell, 5 runs (6 atoms, 784 k-points, spin-polarised): from 13 s (1 step) to 23 s (3 steps) on 16 vCPUs (AMD EPYC), summing to 96 s."]}}